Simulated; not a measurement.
{"material": "Ba₀.₅Pb₀.₅TiO₃/NaNbO₃ on KTaO₃(001)", "family": "junctions of perovskite oxides", "design": {"substrate": "KTaO3", "face": "001", "first": "Ba0.5Pb0.5TiO3", "second": "NaNbO3"}, "junction": "Ba₀.₅Pb₀.₅TiO₃/NaNbO₃ on KTaO₃(001)", "structure": "perovskite", "substrate": "KTaO₃", "face": "(001)", "method": {"program": "dft", "version": "0.2.0 for most permittivities and relaxations of superlattices", "settings": "PAW at 520 eV. Each layer is relaxed in r²SCAN as a strained bulk crystal. Its band edges are those of a dielectric-dependent hybrid, which is PBE0 with its share of exact exchange set once to the inverse of the layer's electronic permittivity in r²SCAN. r²SCAN adds the shifts from a finer k-mesh and from spin–orbit coupling. The potentials at the atoms of an r²SCAN superlattice line up the two layers, whose middles are held while the interfaces relax, and the barriers are the mean of its two interfaces'."}, "check_against_measurements": {"summary": "The barrier for holes was compared with five measured junctions (Schafranek et al., 2011; Treske et al., 2015; Baniecki et al., 2017; Kim et al., 2019; Hoffmann et al., 2026), which are too few for a verdict. Two of the five are photoemission values that their authors think 0.3 and 0.4 eV too small, and two more junctions were left out since laboratories disagree. Its mean error was 0.58 eV in a value, more than the measured values' mean size of 0.34 eV, and 0.43 eV in a change between two junctions, which beats predicting no change (0.73 eV) only through one of the five. Two barriers calculated as 1.1 eV were measured as 0.16 and 0.30 eV, and one calculated as −0.54 eV as 0.15 eV. HSE06, which hadn't been chosen beforehand, did better on the same five, with 0.37 eV in a value and 0.16 eV in a change. The barrier for electrons did worse than predicting no change, with a mean error of 1.2 eV on six junctions, whose values were derived from valence offsets and gaps, or from tunnelling fits that their authors call underestimates (Kim et al., 2017 and 2019; Cho et al., 2021). Alloys and the gaps are unchecked.", "properties": {"barrier for holes": {"bar": "missed, with too few cases, an error in a change of 0.43 eV, against a bar of 0.35 and 0.73 for predicting no change, and an error in a value of 0.58 eV, against a bar of 0.17", "least_change_taken_as_resolved": "0.75 eV"}}, "failed": {"barrier for electrons": "an error in a change of 0.83 eV, against a bar of 0.13 and 0.27 for predicting no change"}}, "warnings": "An alloy is one small ordered cell, the interfaces are undoped, and the atoms don't vibrate. Whether a layer could be grown, or would relax its strain, separate or take another structure, is untested. Each bulk layer keeps a centre of inversion, so a ferroelectric is calculated unpolarised. The superlattice's free planes can polarise. In five junctions with a titanate, barring their moves in the plane changed the r²SCAN line-up by up to 0.05 eV. Relaxed in the DFT code's r²SCAN, eleven alloys' lattice constants lay from 0.1% below to 0.8% above the interpolated ones, so an alloy's strains can be out by that much. Two B cations in equal amounts are in rock-salt order, whose gap may be far from a random alloy's. The layers share an AO plane at one interface and a BO₂ plane at the other, and the barriers are the mean of the two. Those planes leave no charge even where the cations' valences differ, so any electron gas is left out.", "definitions": "The barrier for electrons is the second layer's conduction edge less the first's, and that for holes is the first's valence edge less the second's. Of the four methods, the last is the result, and the only one that the check against measurements speaks of. The substrate only sets the lattice in the plane. Strain is positive under tension, against a lattice that in an alloy is interpolated linearly between calculated ones.", "barriers_from_the_first_layer_into_the_second_eV": {"r²SCAN": {"electrons": -0.105, "holes": 0.376}, "HSE06": {"electrons": -0.275, "holes": 0.622}, "dielectric-dependent hybrid": {"electrons": -0.125, "holes": 0.677}, "that hybrid with spin–orbit coupling": {"electrons": -0.126, "holes": 0.688}}, "calculated_alignment": "staggered (type II)", "layers": [{"material": "Ba₀.₅Pb₀.₅TiO₃", "is_an_ordered_model_of_an_alloy": true, "strains_along_the_cell_vectors_in_the_plane_percent": [0.66, 0.66], "principal_strains_in_the_plane_percent": [0.66, 0.66], "strain_along_the_growth_percent": -0.48, "mean_bonds_A": {"Ti–O": 1.988}, "mean_B_O_B_angles_degrees": {"in the plane": 179.3, "across the plane": 180.0}, "electronic_permittivity_r2scan": 6.75, "share_of_exact_exchange": 0.148, "orbitals_of_the_edges_r2scan": {"valence": {"O 2p": 0.753, "Pb 6s": 0.246}, "conduction": {"Ti 3d": 0.998}}, "gap_eV": {"r²SCAN": 1.872, "HSE06": 2.68, "dielectric-dependent hybrid": 2.616, "that hybrid with spin–orbit coupling": 2.585}, "structure_before_relaxing_A": {"symbols": ["O", "O", "O", "O", "O", "O", "O", "O", "O", "O", "O", "O", "Ti", "Ti", "Ti", "Ti", "Ba", "Pb", "Ba", "Pb"], "cell": [[5.643, 0.0, 0.0], [0.0, 5.643, 0.0], [0.0, 0.0, 7.897766]], "positions": [[1.269675, 1.551825, -0.197421], [4.091175, 1.269675, 0.197421], [1.551825, 4.373325, -0.197421], [4.373325, 4.091175, 0.197421], [0.282183, 0.0, 1.974441], [2.539317, 2.8215, 1.974441], [1.269675, 1.551825, 4.146304], [4.091175, 1.269675, 3.751462], [1.551825, 4.373325, 4.146304], [4.373325, 4.091175, 3.751462], [-0.282183, 0.0, 5.923324], [3.103683, 2.8215, 5.923324], [0.0, 0.0, 0.0], [2.8215, 2.8215, 0.0], [0.0, 0.0, 3.948883], [2.8215, 2.8215, 3.948883], [2.8215, 0.0, 1.974441], [0.0, 2.8215, 1.974441], [2.8215, 0.0, 5.923324], [0.0, 2.8215, 5.923324]]}, "structure_after_relaxing_A": {"symbols": ["O", "O", "O", "O", "O", "O", "O", "O", "O", "O", "O", "O", "Ti", "Ti", "Ti", "Ti", "Ba", "Pb", "Ba", "Pb"], "cell": [[5.643, 0.0, 0.0], [0.0, 5.643, 0.0], [0.0, 0.0, 7.891159]], "positions": [[1.402617, 1.41888, 7.891025], [4.24038, 1.418882, 0.000203], [1.40262, 4.224118, 7.890957], [4.240383, 4.22412, 0.000134], [0.00021, -7e-05, 1.97279], [2.821174, 2.821549, 1.97279], [1.402617, 1.41888, 3.945714], [4.24038, 1.418882, 3.945377], [1.40262, 4.224118, 3.945782], [4.240383, 4.22412, 3.945445], [5.64279, 7e-05, 5.918369], [2.821826, 2.821451, 5.918369], [0.0, 0.0, 0.0], [2.8215, 2.8215, 0.0], [0.0, 0.0, 3.94558], [2.8215, 2.8215, 3.94558], [2.82151, -1.1e-05, 1.97279], [9.6e-05, 2.821532, 1.97279], [2.82149, 1.1e-05, 5.918369], [-9.6e-05, 2.821468, 5.918369]]}}, {"material": "NaNbO₃", "is_an_ordered_model_of_an_alloy": false, "strains_along_the_cell_vectors_in_the_plane_percent": [2.75, 2.75], "principal_strains_in_the_plane_percent": [2.75, 2.75], "strain_along_the_growth_percent": -0.6, "mean_bonds_A": {"Nb–O": 1.999}, "mean_B_O_B_angles_degrees": {"in the plane": 164.4, "across the plane": 156.8}, "electronic_permittivity_r2scan": 5.62, "share_of_exact_exchange": 0.178, "orbitals_of_the_edges_r2scan": {"valence": {"O 2p": 0.999}, "conduction": {"O 2p": 0.034, "Nb 4d": 0.963}}, "gap_eV": {"r²SCAN": 2.142, "HSE06": 3.027, "dielectric-dependent hybrid": 3.168, "that hybrid with spin–orbit coupling": 3.147}, "structure_before_relaxing_A": {"symbols": ["O", "O", "O", "O", "O", "O", "O", "O", "O", "O", "O", "O", "Nb", "Nb", "Nb", "Nb", "Na", "Na", "Na", "Na"], "cell": [[5.643, 0.0, 0.0], [0.0, 5.643, 0.0], [0.0, 0.0, 7.641623]], "positions": [[1.269675, 1.551825, -0.191037], [4.091175, 1.269675, 0.191037], [1.551825, 4.373325, -0.191037], [4.373325, 4.091175, 0.191037], [0.282155, 0.0, 1.910406], [2.539345, 2.8215, 1.910406], [1.269675, 1.551825, 4.011849], [4.091175, 1.269675, 3.629774], [1.551825, 4.373325, 4.011849], [4.373325, 4.091175, 3.629774], [-0.282155, 0.0, 5.731217], [3.103655, 2.8215, 5.731217], [0.0, 0.0, 0.0], [2.8215, 2.8215, 0.0], [0.0, 0.0, 3.820811], [2.8215, 2.8215, 3.820811], [2.8215, 0.0, 1.910406], [0.0, 2.8215, 1.910406], [2.8215, 0.0, 5.731217], [0.0, 2.8215, 5.731217]]}, "structure_after_relaxing_A": {"symbols": ["O", "O", "O", "O", "O", "O", "O", "O", "O", "O", "O", "O", "Nb", "Nb", "Nb", "Nb", "Na", "Na", "Na", "Na"], "cell": [[5.643, 0.0, 0.0], [0.0, 5.643, 0.0], [0.0, 0.0, 7.720411]], "positions": [[1.410083, 1.41151, 7.446484], [4.231583, 1.40999, 0.273927], [1.411417, 4.23301, 7.446484], [4.232917, 4.23149, 0.273927], [0.396273, 4.8e-05, 1.930103], [2.425227, 2.821548, 1.930103], [1.410083, 1.41151, 4.134132], [4.231583, 1.40999, 3.586278], [1.411417, 4.23301, 4.134132], [4.232917, 4.23149, 3.586278], [5.246727, -4.8e-05, 5.790308], [3.217773, 2.821452, 5.790308], [0.0, 0.0, -0.0], [2.8215, 2.8215, -0.0], [-0.0, 0.0, 3.860205], [2.8215, 2.8215, 3.860205], [2.866687, -0.000634, 1.930103], [-0.045187, 2.820866, 1.930103], [2.776313, 0.000634, 5.790308], [0.045187, 2.822134, 5.790308]]}}], "superlattice": {"thicknesses_A": {"Ba₀.₅Pb₀.₅TiO₃": 21.7, "NaNbO₃": 25.1}, "atoms_held": [1, 3, 6, 8, 11, 14, 17, 20, 23, 26, 29, 31, 34, 36, 39, 42, 45, 48, 51, 53, 56, 59, 63, 66, 70, 73, 76, 79, 82, 85, 89, 92, 95, 98, 102, 105, 108, 111, 115, 118], "structure_before_relaxing_A": {"symbols": ["O", "O", "O", "O", "O", "O", "O", "O", "O", "O", "O", "O", "O", "O", "O", "O", "O", "O", "O", "O", "O", "O", "O", "O", "O", "O", "O", "O", "O", "O", "O", "O", "O", "Ti", "Ti", "Ti", "Ti", "Ti", "Ti", "Ti", "Ti", "Ti", "Ti", "Ti", "Ba", "Ba", "Ba", "Pb", "Pb", "Pb", "Ba", "Ba", "Pb", "Pb", "Pb", "O", "O", "O", "O", "O", "O", "O", "O", "O", "O", "O", "O", "O", "O", "O", "O", "O", "O", "O", "O", "O", "O", "O", "O", "O", "O", "O", "O", "O", "O", "O", "O", "O", "O", "O", "O", "O", "O", "O", "Nb", "Nb", "Nb", "Nb", "Nb", "Nb", "Nb", "Nb", "Nb", "Nb", "Nb", "Nb", "Nb", "Na", "Na", "Na", "Na", "Na", "Na", "Na", "Na", "Na", "Na", "Na", "Na", "Na"], "cell": [[5.643, 0.0, 0.0], [0.0, 5.643, 0.0], [0.0, 0.0, 46.792023]], "positions": [[1.402617, 1.41888, 46.791889], [1.402617, 1.41888, 7.891025], [1.402617, 1.41888, 15.782184], [4.24038, 1.418882, 7.891362], [4.24038, 1.418882, 15.782521], [1.40262, 4.224118, 46.791821], [1.40262, 4.224118, 7.890957], [1.40262, 4.224118, 15.782116], [4.240383, 4.22412, 7.891293], [4.240383, 4.22412, 15.782452], [0.00021, 5.64293, 1.97279], [0.00021, 5.64293, 9.863949], [0.00021, 5.64293, 17.755108], [2.821174, 2.821549, 1.97279], [2.821174, 2.821549, 9.863949], [2.821174, 2.821549, 17.755108], [1.402617, 1.41888, 3.945714], [1.402617, 1.41888, 11.836873], [1.402617, 1.41888, 19.728032], [4.24038, 1.418882, 3.945377], [4.24038, 1.418882, 11.836536], [4.24038, 1.418882, 19.727695], [1.40262, 4.224118, 3.945782], [1.40262, 4.224118, 11.836941], [1.40262, 4.224118, 19.7281], [4.240383, 4.22412, 3.945445], [4.240383, 4.22412, 11.836604], [4.240383, 4.22412, 19.727763], [5.64279, 7e-05, 5.918369], [5.64279, 7e-05, 13.809528], [2.821826, 2.821451, 5.918369], [2.821826, 2.821451, 13.809528], [2.821826, 2.821451, 21.700687], [-0.0, -0.0, -0.0], [-0.0, -0.0, 7.891159], [-0.0, -0.0, 15.782318], [2.8215, 2.8215, 7.891159], [2.8215, 2.8215, 15.782318], [-0.0, -0.0, 3.94558], [-0.0, -0.0, 11.836739], [-0.0, -0.0, 19.727898], [2.8215, 2.8215, 3.94558], [2.8215, 2.8215, 11.836739], [2.8215, 2.8215, 19.727898], [2.82151, 5.642989, 1.97279], [2.82151, 5.642989, 9.863949], [2.82151, 5.642989, 17.755108], [9.6e-05, 2.821532, 1.97279], [9.6e-05, 2.821532, 9.863949], [9.6e-05, 2.821532, 17.755108], [2.82149, 1.1e-05, 5.918369], [2.82149, 1.1e-05, 13.809528], [5.642904, 2.821468, 5.918369], [5.642904, 2.821468, 13.809528], [5.642904, 2.821468, 21.700687], [1.410083, 1.41151, 23.356863], [1.410083, 1.41151, 31.077274], [1.410083, 1.41151, 38.797685], [4.231583, 1.40999, 23.904717], [4.231583, 1.40999, 31.625128], [4.231583, 1.40999, 39.345539], [4.231583, 1.40999, 0.273927], [1.411417, 4.23301, 23.356863], [1.411417, 4.23301, 31.077274], [1.411417, 4.23301, 38.797685], [4.232917, 4.23149, 23.904717], [4.232917, 4.23149, 31.625128], [4.232917, 4.23149, 39.345539], [4.232917, 4.23149, 0.273927], [0.396273, 4.8e-05, 25.560893], [0.396273, 4.8e-05, 33.281304], [0.396273, 4.8e-05, 41.001715], [2.425227, 2.821548, 25.560893], [2.425227, 2.821548, 33.281304], [2.425227, 2.821548, 41.001715], [1.410083, 1.41151, 27.764922], [1.410083, 1.41151, 35.485333], [1.410083, 1.41151, 43.205744], [4.231583, 1.40999, 27.217068], [4.231583, 1.40999, 34.937479], [4.231583, 1.40999, 42.65789], [1.411417, 4.23301, 27.764922], [1.411417, 4.23301, 35.485333], [1.411417, 4.23301, 43.205744], [4.232917, 4.23149, 27.217068], [4.232917, 4.23149, 34.937479], [4.232917, 4.23149, 42.65789], [5.246727, 5.642952, 21.700687], [5.246727, 5.642952, 29.421098], [5.246727, 5.642952, 37.141509], [5.246727, 5.642952, 44.86192], [3.217773, 2.821452, 29.421098], [3.217773, 2.821452, 37.141509], [3.217773, 2.821452, 44.86192], [-0.0, -0.0, 23.63079], [-0.0, -0.0, 31.351201], [-0.0, -0.0, 39.071612], [2.8215, 2.8215, 23.63079], [2.8215, 2.8215, 31.351201], [2.8215, 2.8215, 39.071612], [2.8215, 2.8215, 0.0], [-0.0, -0.0, 27.490995], [-0.0, -0.0, 35.211406], [-0.0, -0.0, 42.931817], [2.8215, 2.8215, 27.490995], [2.8215, 2.8215, 35.211406], [2.8215, 2.8215, 42.931817], [2.866687, 5.642366, 25.560893], [2.866687, 5.642366, 33.281304], [2.866687, 5.642366, 41.001715], [5.597813, 2.820866, 25.560893], [5.597813, 2.820866, 33.281304], [5.597813, 2.820866, 41.001715], [2.776313, 0.000634, 21.700687], [2.776313, 0.000634, 29.421098], [2.776313, 0.000634, 37.141509], [2.776313, 0.000634, 44.86192], [0.045187, 2.822134, 29.421098], [0.045187, 2.822134, 37.141509], [0.045187, 2.822134, 44.86192]]}, "structure_after_relaxing_A": {"symbols": ["O", "O", "O", "O", "O", "O", "O", "O", "O", "O", "O", "O", "O", "O", "O", "O", "O", "O", "O", "O", "O", "O", "O", "O", "O", "O", "O", "O", "O", "O", "O", "O", "O", "Ti", "Ti", "Ti", "Ti", "Ti", "Ti", "Ti", "Ti", "Ti", "Ti", "Ti", "Ba", "Ba", "Ba", "Pb", "Pb", "Pb", "Ba", "Ba", "Pb", "Pb", "Pb", "O", "O", "O", "O", "O", "O", "O", "O", "O", "O", "O", "O", "O", "O", "O", "O", "O", "O", "O", "O", "O", "O", "O", "O", "O", "O", "O", "O", "O", "O", "O", "O", "O", "O", "O", "O", "O", "O", "O", "Nb", "Nb", "Nb", "Nb", "Nb", "Nb", "Nb", "Nb", "Nb", "Nb", "Nb", "Nb", "Nb", "Na", "Na", "Na", "Na", "Na", "Na", "Na", "Na", "Na", "Na", "Na", "Na", "Na"], "cell": [[5.643, 0.0, 0.0], [0.0, 5.643, 0.0], [0.0, 0.0, 46.792023]], "positions": [[1.456533, 1.422835, 46.682944], [1.402617, 1.41888, 7.891025], [1.442251, 1.406504, 15.774984], [4.24038, 1.418882, 7.891362], [4.283231, 1.379463, 15.796367], [1.49512, 4.261912, 46.658715], [1.40262, 4.224118, 7.890957], [1.460082, 4.208008, 15.773722], [4.240383, 4.22412, 7.891293], [4.302274, 4.208059, 15.803751], [0.079244, 5.623115, 1.995229], [0.00021, 5.64293, 9.863949], [0.042923, 5.553387, 17.772585], [2.879448, 2.824977, 1.96673], [2.821174, 2.821549, 9.863949], [2.85655, 2.819114, 17.754552], [1.46352, 1.421371, 3.973982], [1.402617, 1.41888, 11.836873], [1.403788, 1.368978, 19.823288], [4.295624, 1.402078, 3.920786], [4.24038, 1.418882, 11.836536], [4.25743, 1.374963, 19.680631], [1.468344, 4.215314, 3.978683], [1.40262, 4.224118, 11.836941], [1.467167, 4.182611, 19.834461], [4.302131, 4.224953, 3.919657], [4.240383, 4.22412, 11.836604], [4.272599, 4.142073, 19.672982], [5.635616, -0.011544, 5.934586], [5.64279, 7e-05, 13.809528], [2.917335, 2.821387, 5.918593], [2.821826, 2.821451, 13.809528], [2.973017, 2.748698, 21.707661], [-0.148493, 0.010025, -0.059749], [0.0, 0.0, 7.891159], [-0.073246, 0.06376, 15.785036], [2.8215, 2.8215, 7.891159], [2.702895, 2.850528, 15.796904], [-0.091286, 0.011776, 3.91141], [0.0, 0.0, 11.836739], [-0.010344, 0.180918, 19.740228], [2.662146, 2.825049, 3.972219], [2.8215, 2.8215, 11.836739], [2.84541, 2.935479, 19.75592], [2.760837, 5.649434, 1.966078], [2.82151, 5.642989, 9.863949], [2.78809, 5.689242, 17.794225], [-0.240417, 2.851594, 2.0291], [9.6e-05, 2.821532, 9.863949], [-0.154853, 3.022237, 17.71285], [2.794429, 0.003032, 5.927969], [2.82149, 1.1e-05, 13.809528], [5.497655, 2.841651, 5.955901], [5.642904, 2.821468, 13.809528], [5.740964, 2.999118, 21.499477], [1.238093, 1.58018, 23.495472], [1.410083, 1.41151, 31.077274], [1.283024, 1.568142, 38.794015], [4.073192, 1.249664, 23.864736], [4.231583, 1.40999, 31.625128], [4.083089, 1.249491, 39.323427], [4.293015, 1.386956, 0.109096], [1.585069, 4.416005, 23.413587], [1.411417, 4.23301, 31.077274], [1.564175, 4.376175, 38.815775], [4.400002, 4.054206, 23.853741], [4.232917, 4.23149, 31.625128], [4.402341, 4.08411, 39.328766], [4.325472, 4.211885, 0.109037], [0.371063, 0.019973, 25.581189], [0.396273, 4.8e-05, 33.281304], [0.367107, 0.113097, 40.996036], [2.475376, 2.907007, 25.569069], [2.425227, 2.821548, 33.281304], [2.539928, 2.864701, 40.979913], [1.263335, 1.578949, 27.751531], [1.410083, 1.41151, 35.485333], [1.201747, 1.66877, 43.142772], [4.07759, 1.235704, 27.216418], [4.231583, 1.40999, 34.937479], [4.030903, 1.201137, 42.700003], [1.571828, 4.37684, 27.777814], [1.411417, 4.23301, 35.485333], [1.64177, 4.461247, 43.100073], [4.397532, 4.072815, 27.241678], [4.232917, 4.23149, 34.937479], [4.445026, 4.047225, 42.705795], [5.417333, 5.576966, 21.693226], [5.267949, 5.626211, 29.425332], [5.246727, 5.642952, 37.141509], [5.47526, 5.624297, 44.841371], [3.224822, 2.773337, 29.421819], [3.217773, 2.821452, 37.141509], [3.142774, 2.767194, 44.833472], [0.184129, 0.02735, 23.614163], [0.0, 0.0, 31.351201], [-0.192459, -0.030655, 39.11265], [2.997481, 2.797348, 23.6683], [2.8215, 2.8215, 31.351201], [2.637873, 2.835032, 39.015791], [2.710098, 2.837629, -0.083987], [-0.198967, -0.027687, 27.459334], [0.0, 0.0, 35.211406], [-0.204874, -0.024008, 42.90127], [2.633942, 2.84424, 27.536156], [2.8215, 2.8215, 35.211406], [2.602828, 2.872261, 42.919372], [2.808744, 5.527616, 25.56468], [2.866687, 5.642366, 33.281304], [2.683395, 5.606456, 40.990724], [5.647013, 2.723168, 25.578255], [5.597813, 2.820866, 33.281304], [5.403, 2.63102, 41.009732], [2.931078, 0.142767, 21.56829], [2.721344, 0.079137, 29.448735], [2.776313, 0.000634, 37.141509], [2.573518, 0.150795, 44.837885], [-0.035101, 2.851773, 29.460957], [0.045187, 2.822134, 37.141509], [-0.15844, 2.848973, 44.90547]]}}, "run_times": ["r²SCAN relaxation of a strained layer in the DFT code, 4 runs (20 atoms): 21 to 64 s each on 16 vCPUs (AMD EPYC, Intel Xeon).", "r²SCAN bands and permittivity of a strained layer in the DFT code, 2 runs (20 atoms): 58 to 179 s each on 16 vCPUs (AMD EPYC, Intel Xeon).", "r²SCAN, HSE06, dielectric-dependent hybrid and spin–orbit levels of a strained layer in the DFT code, 2 runs (20 atoms): 194 to 224 s each on 16 vCPUs (Intel Xeon).", "r²SCAN relaxation of the superlattice (120 atoms): 309 s on 16 vCPUs (AMD EPYC)."]}